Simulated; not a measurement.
{"material": "amorphous SiO₂/largely crystalline HfO₂ with an oxide layer of 75% Lu and 25% Ge", "family": "dipole layers between amorphous silica and largely crystalline hafnia", "design": {"dopant": "Ge", "codopant": "Lu", "share": 75}, "added_cations_1e14_per_cm2": {"Ge": 1.81, "Lu": 5.44}, "method": "Learned potentials made this structure. NEP89 quenched the two films, and PET-MAD relaxed them, and then, with every mass set to 25 u, melted the middle of the stack at 5000 K, held it at 3200 K for 4.5 ps, cooled it to 1400 K in 9 ps and then to 100 K, and relaxed it. r²SCAN at 500 eV (PAW, Γ point, dipole correction) then relaxed it for up to 12 steps, towards 0.12 eV/Å. Atoms tagged 0 stayed where the potentials put them, and those tagged 2 moved as one body. The undoped stacks' and crystalline oxides' values were calculated beforehand in the DFT code, with the same PAW files. A threshold shift is the vacuum step of a blank, which is the same stack with a layer of HfO₂, less this stack's.", "check_against_measurements": "This method missed its check: for six elements, differences between mean shifts were 0.32 V off, where 0.25 was allowed and predicting no change gives 0.44. That supports a large change's direction, and not its size. The other quantities are unchecked. No measured shift was compared for Ge. No measured shift was compared for Lu.", "limits": "There is no silicon channel, gate metal or fixed charge, and the layer was put at the interface by hand. The potentials have no explicit long-range electrostatics. PET-MAD's energies favour large dipoles more than r²SCAN's do, so it probably exaggerates differences between layers. The slab's free faces can set its gap. The melt's height is fixed by an assumed volume for each oxide, which the added thickness mostly repeats.", "note": "This is one small glass. Its step scatters from glass to glass by 0.6 to 1.2 V, depending on the layer, so only the mean of many is a prediction. A state's shares are as the DFT code divides it among the atoms, and another division would give other shares.", "zero_of_the_shifts": "The blank only adds HfO₂ to HfO₂, which should shift nothing, yet its vacuum step lies 0.26 ± 0.05 V from that of the stack with no layer, for an unknown cause. So the zero of these shifts is unsure by about that much, and those from the blank were mostly more negative than the measured ones. This layer's mean shift is negative from the blank and positive from the stack with no layer, so the calculation doesn't show which way it moves a threshold.", "threshold_shift_of_all_cells_V": {"mean": -0.256, "standard_error": 0.082, "cells": 127, "mean_from_the_stack_with_no_layer": 0.015}, "r2SCAN": {"vacuum_step_hafnia_less_silica_eV": -1.511, "slab_gap_eV": 4.314, "highest_filled_state_shares": {"O": 0.89, "Si": 0.03, "Hf": 0.0, "Ge": 0.0, "Lu": 0.08}, "lowest_empty_state_shares": {"O": 0.54, "Si": 0.03, "Hf": 0.36, "Ge": 0.04, "Lu": 0.04}, "threshold_shift_V": -0.314, "largest_force_left_eV_per_angstrom": 0.111, "dopants": {"Ge": {"effective_coordination_number": 3.86, "oxygen_bond_angstrom": 1.761, "share_of_its_oxygens_on_Si": 0.38, "share_of_its_oxygens_on_Hf": 0.38}, "Lu": {"effective_coordination_number": 5.13, "oxygen_bond_angstrom": 2.198, "share_of_its_oxygens_on_Si": 0.64, "share_of_its_oxygens_on_Hf": 0.32}}, "Si_O_Si_bridges": 38, "oxygens_on_one_Si": 20, "O_O_bonds": 0}, "structure_from_the_learned_potentials": {"cell_angstrom": [10.5, 10.5, 29.0], "elements": "O Si O O O O O O Si Si O O O Si O O O Si O O Si O O O Si Si O Si Si Si Si O O O O O O Si Si O Si O Si O O O O O Si Si O O O Si O O O Si O O Si O Si O O Si Si O O O O O Hf O O O Hf O O O O O O O O O Hf O Hf O O O O O O O Hf O O O O O Hf O Hf O O O Hf O Hf Hf Hf O O O Hf O Hf Hf O O O Hf Hf O Hf O Hf O O Hf O O O Hf O Hf Hf Hf O Hf O O O O O O O Ge O Lu Lu O O Ge O Lu Lu O Lu O O Lu O", "tags": "110000110001111101010001101100011000100010010101110001001001010101101000212111222211222212122122111221111212222212121111211221222122111112122111111111111111111111111", "positions_angstrom": [[8.309, 2.474, 11.412], [0.773, 1.163, 9.313], [7.84, 9.416, 5.718], [8.157, 5.403, 7.508], [1.144, 0.239, 5.965], [3.814, 4.537, 5.706], [9.008, 9.178, 12.781], [6.614, 1.044, 9.925], [5.002, 1.686, 6.241], [2.759, 5.348, 6.668], [5.724, 2.92, 5.495], [2.722, 2.826, 13.653], [4.189, 0.208, 9.411], [3.273, 10.421, 10.724], [10.208, 4.171, 11.954], [6.411, 5.693, 19.638], [7.448, 3.324, 9.016], [10.305, 5.512, 10.95], [1.737, 1.59, 8.087], [3.719, 1.012, 11.896], [8.158, 5.497, 5.88], [0.932, 2.723, 5.767], [3.029, 6.828, 6.087], [9.297, 5.128, 9.771], [9.831, 8.266, 11.789], [9.995, 9.21, 8.771], [9.689, 8.529, 10.19], [9.957, 2.569, 11.544], [6.322, 9.556, 6.284], [4.019, 7.942, 6.703], [8.679, 4.283, 8.558], [5.316, 5.674, 10.068], [9.553, 6.604, 11.978], [1.177, 5.092, 6.567], [6.14, 9.698, 7.902], [0.122, 8.522, 5.722], [4.518, 1.178, 14.547], [4.744, 5.787, 8.565], [5.435, 4.437, 5.949], [9.903, 0.354, 8.82], [8.984, 7.924, 15.795], [5.652, 0.36, 5.624], [0.051, 3.935, 6.345], [0.486, 4.227, 14.702], [9.838, 3.474, 7.74], [5.873, 3.224, 11.344], [8.956, 8.503, 7.758], [0.033, 1.558, 12.582], [1.46, 7.575, 15.388], [7.053, 2.533, 10.375], [4.578, 7.365, 8.139], [5.369, 8.294, 5.871], [9.338, 4.465, 5.391], [4.971, 7.412, 16.44], [8.583, 6.984, 5.48], [2.973, 9.179, 6.612], [0.181, 2.45, 10.104], [1.333, 9.26, 6.569], [5.412, 1.902, 7.786], [1.715, 0.296, 10.32], [9.041, 8.372, 6.136], [3.475, 8.918, 11.184], [1.845, 1.586, 6.468], [9.993, 1.113, 15.274], [5.596, 4.886, 7.512], [3.265, 1.348, 13.418], [5.605, 0.546, 8.747], [3.397, 1.702, 6.058], [0.866, 8.606, 12.203], [3.217, 5.222, 8.251], [0.969, 8.95, 8.126], [6.674, 5.241, 5.251], [6.463, 7.6, 23.323], [4.402, 4.154, 17.823], [10.419, 5.862, 23.696], [1.97, 6.893, 13.992], [0.648, 2.748, 15.987], [9.163, 2.358, 20.023], [2.361, 9.358, 23.744], [5.166, 9.35, 23.693], [2.68, 4.103, 21.92], [10.46, 4.114, 21.733], [2.382, 0.081, 13.973], [2.446, 3.998, 16.362], [2.362, 5.852, 23.737], [7.935, 0.604, 21.932], [6.461, 0.601, 23.32], [7.607, 9.354, 23.749], [0.217, 4.0, 19.586], [10.466, 0.605, 21.736], [4.383, 9.385, 19.964], [10.412, 2.365, 23.687], [2.685, 0.603, 21.928], [8.266, 9.433, 15.998], [5.216, 7.595, 21.734], [7.938, 7.608, 21.938], [2.864, 5.614, 17.703], [4.962, 8.9, 15.859], [1.285, 2.256, 19.568], [5.209, 4.1, 21.727], [2.355, 2.357, 23.738], [2.271, 1.505, 16.27], [5.138, 0.735, 19.439], [9.445, 0.685, 17.966], [3.51, 10.288, 15.81], [10.468, 7.619, 21.744], [7.601, 4.423, 17.346], [7.932, 4.109, 21.926], [3.8, 5.852, 22.21], [7.603, 2.354, 23.738], [9.05, 5.858, 22.222], [1.212, 4.106, 23.316], [4.013, 2.683, 16.449], [5.215, 0.596, 21.732], [10.452, 8.228, 15.12], [5.165, 5.846, 23.688], [5.197, 7.495, 19.67], [1.578, 5.22, 19.042], [8.324, 9.432, 18.381], [8.091, 2.486, 18.045], [5.16, 2.353, 23.685], [7.058, 8.008, 19.087], [9.214, 5.454, 19.771], [1.218, 7.608, 23.326], [1.212, 0.607, 23.321], [3.954, 5.854, 20.044], [3.801, 9.353, 22.215], [7.608, 5.851, 23.747], [9.045, 2.358, 22.213], [6.467, 2.643, 19.194], [10.417, 9.366, 23.707], [3.796, 2.354, 22.208], [4.079, 2.354, 20.116], [5.108, 3.625, 15.062], [6.928, 0.209, 18.828], [7.92, 6.111, 18.413], [7.354, 1.657, 16.419], [6.458, 4.102, 23.315], [10.456, 0.862, 19.681], [9.054, 9.358, 22.227], [2.686, 7.606, 21.931], [5.176, 4.077, 19.683], [10.098, 3.331, 17.613], [4.115, 7.332, 17.872], [9.102, 7.605, 17.406], [1.489, 6.441, 16.509], [6.482, 5.244, 12.97], [6.449, 6.851, 16.803], [8.389, 6.654, 15.003], [8.263, 0.648, 15.328], [4.431, 0.905, 17.476], [6.447, 2.575, 13.611], [9.318, 5.105, 13.807], [3.764, 5.41, 12.35], [9.426, 9.51, 20.01], [5.34, 5.002, 11.703], [7.95, 3.748, 14.484], [2.819, 4.865, 14.306], [2.492, 7.257, 11.859], [1.25, 6.043, 10.664], [6.557, 5.195, 15.386], [4.308, 6.196, 15.572], [2.223, 8.85, 15.986], [0.222, 10.259, 13.56], [7.488, 0.807, 13.829]]}, "structure_after_r2SCAN": {"cell_angstrom": [10.5, 10.5, 29.0], "elements": "O Si O O O O O O Si Si O O O Si O O O Si O O Si O O O Si Si O Si Si Si Si O O O O O O Si Si O Si O Si O O O O O Si Si O O O Si O O O Si O O Si O Si O O Si Si O O O O O Hf O O O Hf O O O O O O O O O Hf O Hf O O O O O O O Hf O O O O O Hf O Hf O O O Hf O Hf Hf Hf O O O Hf O Hf Hf O O O Hf Hf O Hf O Hf O O Hf O O O Hf O Hf Hf Hf O Hf O O O O O O O Ge O Lu Lu O O Ge O Lu Lu O Lu O O Lu O", "tags": "110000110001111101010001101100011000100010010101110001001001010101101000212111222211222212122122111221111212222212121111211221222122111112122111111111111111111111111", "positions_angstrom": [[8.3, 2.433, 11.393], [0.778, 1.151, 9.306], [7.84, 9.416, 5.718], [8.157, 5.403, 7.508], [1.144, 0.239, 5.965], [3.814, 4.537, 5.706], [9.006, 9.102, 12.779], [6.612, 1.019, 9.911], [5.002, 1.686, 6.241], [2.759, 5.348, 6.668], [5.724, 2.92, 5.495], [2.712, 2.702, 13.656], [4.172, 0.191, 9.369], [3.268, 10.386, 10.68], [10.206, 4.114, 11.944], [6.406, 5.526, 19.602], [7.448, 3.324, 9.016], [10.317, 5.46, 10.951], [1.737, 1.59, 8.087], [3.739, 0.951, 11.86], [8.158, 5.497, 5.88], [0.932, 2.723, 5.767], [3.029, 6.828, 6.087], [9.301, 5.111, 9.772], [9.82, 8.199, 11.772], [9.995, 9.21, 8.771], [9.689, 8.51, 10.181], [9.948, 2.517, 11.532], [6.322, 9.556, 6.284], [4.019, 7.942, 6.703], [8.679, 4.283, 8.558], [5.301, 5.663, 10.075], [9.545, 6.543, 11.96], [1.177, 5.092, 6.567], [6.14, 9.698, 7.902], [0.122, 8.522, 5.722], [4.518, 1.049, 14.505], [4.744, 5.787, 8.565], [5.435, 4.437, 5.949], [9.903, 0.354, 8.82], [8.957, 7.799, 15.755], [5.652, 0.36, 5.624], [0.051, 3.935, 6.345], [0.491, 4.131, 14.678], [9.838, 3.474, 7.74], [5.85, 3.176, 11.299], [8.956, 8.503, 7.758], [0.01, 1.49, 12.562], [1.442, 7.47, 15.397], [7.047, 2.508, 10.351], [4.578, 7.365, 8.139], [5.369, 8.294, 5.871], [9.338, 4.465, 5.391], [4.942, 7.265, 16.4], [8.583, 6.984, 5.48], [2.973, 9.179, 6.612], [0.185, 2.432, 10.099], [1.333, 9.26, 6.569], [5.412, 1.902, 7.786], [1.71, 0.271, 10.303], [9.041, 8.372, 6.136], [3.446, 8.878, 11.132], [1.845, 1.586, 6.468], [9.972, 0.988, 15.248], [5.596, 4.886, 7.512], [3.271, 1.235, 13.383], [5.596, 0.537, 8.734], [3.397, 1.702, 6.058], [0.86, 8.515, 12.184], [3.217, 5.222, 8.251], [0.969, 8.95, 8.126], [6.674, 5.241, 5.251], [6.462, 7.409, 23.259], [4.404, 4.0, 17.769], [10.418, 5.67, 23.632], [1.968, 6.802, 14.0], [0.653, 2.628, 15.941], [9.175, 2.159, 19.967], [2.36, 9.167, 23.68], [5.165, 9.158, 23.629], [2.678, 3.911, 21.856], [10.459, 3.922, 21.669], [2.388, -0.043, 13.909], [2.428, 3.865, 16.343], [2.36, 5.661, 23.674], [7.934, 0.412, 21.868], [6.46, 0.41, 23.256], [7.606, 9.163, 23.685], [0.213, 3.808, 19.538], [10.465, 0.414, 21.672], [4.355, 9.209, 19.912], [10.41, 2.174, 23.623], [2.684, 0.412, 21.864], [8.235, 9.299, 15.95], [5.215, 7.404, 21.671], [7.937, 7.416, 21.875], [2.855, 5.462, 17.705], [4.936, 8.746, 15.798], [1.282, 2.075, 19.512], [5.208, 3.908, 21.663], [2.354, 2.166, 23.674], [2.247, 1.37, 16.221], [5.114, 0.556, 19.383], [9.44, 0.511, 17.928], [3.517, 10.157, 15.761], [10.467, 7.428, 21.68], [7.597, 4.275, 17.319], [7.931, 3.918, 21.862], [3.798, 5.661, 22.146], [7.601, 2.163, 23.674], [9.049, 5.666, 22.159], [1.211, 3.915, 23.252], [3.993, 2.544, 16.397], [5.214, 0.405, 21.668], [10.431, 8.099, 15.107], [5.163, 5.654, 23.624], [5.192, 7.322, 19.613], [1.565, 5.044, 19.028], [8.3, 9.268, 18.339], [8.098, 2.32, 18.015], [5.159, 2.162, 23.621], [7.055, 7.843, 19.071], [9.206, 5.267, 19.734], [1.216, 7.416, 23.262], [1.211, 0.415, 23.257], [3.945, 5.674, 19.967], [3.8, 9.162, 22.151], [7.606, 5.659, 23.683], [9.044, 2.167, 22.149], [6.467, 2.463, 19.152], [10.416, 9.174, 23.643], [3.795, 2.162, 22.145], [4.073, 2.181, 20.054], [5.11, 3.489, 15.031], [6.903, 0.036, 18.77], [7.92, 5.947, 18.393], [7.342, 1.501, 16.4], [6.456, 3.911, 23.251], [10.478, 0.656, 19.62], [9.053, 9.167, 22.163], [2.685, 7.414, 21.867], [5.186, 3.899, 19.622], [10.089, 3.179, 17.566], [4.084, 7.197, 17.825], [9.076, 7.452, 17.358], [1.496, 6.343, 16.527], [6.472, 5.154, 12.959], [6.417, 6.712, 16.786], [8.352, 6.544, 14.955], [8.244, 0.514, 15.292], [4.404, 0.757, 17.426], [6.445, 2.47, 13.557], [9.314, 5.009, 13.788], [3.753, 5.308, 12.346], [9.406, 9.328, 19.959], [5.331, 4.941, 11.691], [7.953, 3.638, 14.45], [2.798, 4.759, 14.286], [2.506, 7.203, 11.863], [1.267, 5.974, 10.67], [6.542, 5.066, 15.363], [4.296, 6.043, 15.531], [2.188, 8.764, 15.981], [0.223, 10.184, 13.538], [7.478, 0.709, 13.792]]}, "run_times": ["melt and quench of 2 cells with the learned potential PET-MAD, 64 runs (165 atoms): 2,014 to 6,081 s each on 4 vCPUs (AMD EPYC, Intel Xeon).", "r²SCAN relaxation, 128 runs (165 atoms): 111 to 1,196 s each on 16 vCPUs (AMD EPYC, Intel Xeon).", "HSE06 single point, 4 runs (165 atoms): 721 to 975 s each on 16 vCPUs (AMD EPYC, Intel Xeon)."]}